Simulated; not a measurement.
{"material": "amorphous Al₀.₇Si₀.₃O₁.₆₅ on InAlAs₂", "family": "amorphous insulators on silicon, germanium and other cubic channels", "design": {"channel": "InAlAs2", "host": "Al", "guest": "Si", "share": 0.3, "nitrogen": 0}, "what": "one cell of amorphous Al₀.₇Si₀.₃O₁.₆₅", "formula": "Al32O76Si14", "method": "Quenched from the melt with the learned potential PET-MAD, which also gave the vibrations, and relaxed with its cell in r²SCAN (our DFT code). The gap with vibrations is from one snapshot, so its difference from the gap at rest is noisy. A gap is at Γ. It passes over one filled level for every 20 anions, and up to as many empty ones that are spread over fewer than ten atoms. Our DFT code is version 0.2.0, and VASP is version 6.6.1, in our patched build r10. PET-MAD gives forces in two ways, as the gradient of its energy and by a quicker direct prediction, which needn't agree with it. This cell was quenched with the gradient, and the glasses in the method's own check against measurements with the direct forces. The optical permittivity is from r²SCAN in VASP.", "check_against_measurements": {"summary": "This method failed its check, against internal photoemission from one group on 12 channels and photoemission from seven groups on silicon. Between channels, a change in the insulator's conduction edge over the channel's valence edge was 0.68 eV off (root mean square), where 0.5 was allowed and predicting no change gives 0.70. A change of insulator was 0.69 eV off for electrons, against 0.64, and 0.87 for holes, against 0.92. Without silica, both were about twice as far off as predicting no change. Against internal photoemission, the conduction edges of insulators other than silica lay 0.5 eV too low on silicon, on average, and 0.5 eV too high on germanium. Barriers for holes were 0.7 eV too high on average, and Al₂O₃'s and HfO₂'s on silicon 0.9 to 2.3 eV too high. Nine of the alloy channels weren't compared, SiGe among them. The channel's gap, which the barrier for electrons subtracts, is unchecked, as are the density, the permittivity and the bonds.", "properties": {}}, "caveats": ["By our own rule, a cell is partly crystallised if its cations' strongest Bragg peak is over half a perfect crystal's. Glassy ones have 0.15 to 0.4 of it, and some lie between.", "The hybrid's gaps of these glasses can miss those of real films by about 2 eV either way. Silica's is 9.9 eV against a measured 8.9 (Afanas'ev and Stesmans, 2000)."], "quench_ps": 14.4, "partly_crystallised": false, "density_g_cm3": 2.527, "optical_permittivity_zz": 2.399, "gap_ev": {"r2scan": 4.365, "hse06": 5.464, "dielectric_dependent_pbe0": 7.909, "dielectric_dependent_pbe0_with_vibrations": 7.75}, "cations": {"Al": {"anions_around": 4.188, "median_bond_angstrom": 1.783}, "Si": {"anions_around": 4.0, "median_bond_angstrom": 1.623}}, "largest_force_left_ev_angstrom": 0.032, "structure_from_learned_potential": {"lattice_angstrom": [[11.749, 0.0, 0.0], [0.0, 11.749, 0.0], [0.0, 0.0, 11.749]], "sites_fractional": [["O", 0.372, 0.16, 0.7972], ["O", 0.7953, 0.6269, 0.1147], ["O", 0.8898, 0.4975, 0.9234], ["O", 0.1335, 0.3732, 0.1108], ["Al", 0.7303, 0.7137, 0.8425], ["O", 0.0348, 0.6075, 0.0797], ["O", 0.8433, 0.1268, 0.8614], ["Al", 0.1329, 0.6262, 0.3949], ["Al", 0.6511, 0.9425, 0.2311], ["Si", 0.3549, 0.0811, 0.4528], ["O", 0.8422, 0.1672, 0.4497], ["O", 0.0152, 0.0695, 0.6595], ["O", 0.1624, 0.5379, 0.2726], ["Al", 0.9528, 0.122, 0.9588], ["O", 0.4263, 0.5822, 0.9021], ["Al", 0.141, 0.411, 0.3567], ["O", 0.9209, 0.0013, 0.0417], ["Si", 0.5222, 0.8776, 0.4657], ["O", 0.4346, 0.9798, 0.4895], ["Al", 0.5509, 0.2495, 0.5149], ["O", 0.5352, 0.3804, 0.4169], ["O", 0.6184, 0.8891, 0.5649], ["O", 0.4553, 0.761, 0.4875], ["Al", 0.9839, 0.4828, 0.5762], ["O", 0.3984, 0.5499, 0.5022], ["O", 0.2723, 0.0946, 0.5757], ["Al", 0.7988, 0.7763, 0.1843], ["O", 0.1265, 0.3783, 0.8618], ["O", 0.4263, 0.4401, 0.214], ["O", 0.0762, 0.1208, 0.428], ["Al", 0.9181, 0.0031, 0.1947], ["Al", 0.5172, 0.491, 0.5595], ["O", 0.9993, 0.2408, 0.0307], ["O", 0.6019, 0.0613, 0.1629], ["Al", 0.7736, 0.5568, 0.2461], ["Al", 0.3401, 0.0353, 0.7213], ["O", 0.8116, 0.1937, 0.6709], ["O", 0.2061, 0.5896, 0.8592], ["Al", 0.1425, 0.5221, 0.1247], ["O", 0.5723, 0.4436, 0.0272], ["Si", 0.4864, 0.1999, 0.8576], ["O", 0.4912, 0.6593, 0.1085], ["O", 0.9308, 0.343, 0.5458], ["O", 0.8936, 0.6032, 0.5274], ["Si", 0.42, 0.3988, 0.7248], ["O", 0.2889, 0.4283, 0.7241], ["Si", 0.5553, 0.4164, 0.1573], ["O", 0.6558, 0.541, 0.5203], ["Al", 0.5461, 0.4964, 0.8877], ["O", 0.9631, 0.9326, 0.8184], ["Al", 0.9587, 0.2053, 0.3742], ["Al", 0.9454, 0.8639, 0.9673], ["O", 0.9455, 0.146, 0.2343], ["O", 0.4655, 0.3379, 0.6094], ["O", 0.3882, 0.1405, 0.1688], ["O", 0.0334, 0.3188, 0.3094], ["Al", 0.0537, 0.7979, 0.2165], ["Al", 0.8932, 0.7188, 0.4276], ["O", 0.7448, 0.7205, 0.6902], ["O", 0.1077, 0.8787, 0.9478], ["O", 0.8655, 0.7388, 0.9196], ["O", 0.2783, 0.5731, 0.0732], ["O", 0.8167, 0.457, 0.3453], ["O", 0.5109, 0.5061, 0.7165], ["Al", 0.5782, 0.749, 0.0426], ["Si", 0.2227, 0.8559, 0.0318], ["O", 0.6639, 0.8244, 0.1349], ["O", 0.7006, 0.321, 0.5167], ["O", 0.5966, 0.1257, 0.5691], ["Si", 0.3636, 0.6686, 0.4426], ["O", 0.62, 0.7782, 0.9088], ["O", 0.5634, 0.2792, 0.1871], ["Al", 0.4061, 0.3406, 0.3428], ["Al", 0.0488, 0.2543, 0.1726], ["Al", 0.3883, 0.5901, 0.1834], ["O", 0.4682, 0.9695, 0.7196], ["O", 0.5098, 0.1777, 0.9904], ["O", 0.9365, 0.8058, 0.1195], ["O", 0.8013, 0.93, 0.2473], ["O", 0.025, 0.7206, 0.3449], ["O", 0.0745, 0.5089, 0.6903], ["O", 0.6378, 0.4874, 0.2444], ["Al", 0.7561, 0.8518, 0.6084], ["Al", 0.9062, 0.6149, 0.0112], ["O", 0.3685, 0.659, 0.307], ["Al", 0.1365, 0.2947, 0.9761], ["Si", 0.5192, 0.161, 0.1263], ["O", 0.2652, 0.3406, 0.3682], ["O", 0.7552, 0.9724, 0.6998], ["O", 0.6873, 0.5637, 0.859], ["Si", 0.8214, 0.2582, 0.5492], ["O", 0.4755, 0.3439, 0.8429], ["O", 0.3047, 0.7688, 0.9628], ["O", 0.2717, 0.0325, 0.3579], ["O", 0.2104, 0.9657, 0.7584], ["O", 0.8267, 0.4906, 0.7022], ["O", 0.2551, 0.2093, 0.9994], ["O", 0.1622, 0.1395, 0.1843], ["O", 0.0447, 0.9443, 0.2607], ["Al", 0.6839, 0.4317, 0.4067], ["Al", 0.7384, 0.2143, 0.8006], ["Al", 0.5978, 0.0177, 0.6671], ["Si", 0.3077, 0.6292, 0.9439], ["O", 0.7298, 0.3497, 0.8502], ["O", 0.1823, 0.7976, 0.1473], ["O", 0.7966, 0.6941, 0.3136], ["O", 0.0855, 0.5002, 0.4639], ["O", 0.6028, 0.1532, 0.7955], ["O", 0.8584, 0.8336, 0.5085], ["O", 0.2325, 0.7003, 0.4705], ["Al", 0.1207, 0.0921, 0.5667], ["Al", 0.8829, 0.0498, 0.7295], ["O", 0.2732, 0.9835, 0.0542], ["O", 0.4289, 0.1963, 0.42], ["Al", 0.768, 0.5918, 0.61], ["Si", 0.2725, 0.1174, 0.0961], ["Al", 0.1383, 0.0514, 0.3064], ["Si", 0.7927, 0.4692, 0.8346], ["Si", 0.1695, 0.4784, 0.7809], ["Si", 0.0985, 0.9769, 0.8342], ["O", 0.5758, 0.8917, 0.343], ["O", 0.0831, 0.1005, 0.8893]]}, "structure_after_r2scan": {"lattice_angstrom": [[11.639, -0.208, -0.056], [-0.208, 11.725, 0.128], [-0.056, 0.128, 11.912]], "sites_fractional": [["O", 0.3725, 0.1558, 0.797], ["O", 0.7906, 0.6283, 0.1169], ["O", 0.8898, 0.5016, 0.9309], ["O", 0.1321, 0.3761, 0.1127], ["Al", 0.7292, 0.713, 0.8407], ["O", 0.0311, 0.6133, 0.0894], ["O", 0.847, 0.1264, 0.8582], ["Al", 0.1318, 0.6264, 0.3903], ["Al", 0.6522, 0.9431, 0.2246], ["Si", 0.3551, 0.0774, 0.4535], ["O", 0.8427, 0.1726, 0.4533], ["O", 0.0128, 0.0732, 0.6548], ["O", 0.1585, 0.5367, 0.273], ["Al", 0.9578, 0.1212, 0.9544], ["O", 0.4273, 0.5868, 0.9028], ["Al", 0.1361, 0.4097, 0.3599], ["O", 0.9218, 0.9997, 0.0368], ["Si", 0.5243, 0.8794, 0.4601], ["O", 0.4344, 0.9756, 0.4871], ["Al", 0.548, 0.2524, 0.5203], ["O", 0.5324, 0.3859, 0.4227], ["O", 0.6195, 0.8919, 0.5605], ["O", 0.463, 0.7568, 0.4788], ["Al", 0.9881, 0.4889, 0.5772], ["O", 0.3948, 0.5482, 0.5042], ["O", 0.2729, 0.0879, 0.5731], ["Al", 0.7944, 0.777, 0.1838], ["O", 0.1225, 0.382, 0.865], ["O", 0.4244, 0.4318, 0.2145], ["O", 0.0741, 0.1088, 0.4246], ["Al", 0.9223, 0.9951, 0.1865], ["Al", 0.5161, 0.4938, 0.5611], ["O", 0.0036, 0.2363, 0.0311], ["O", 0.6065, 0.0621, 0.1551], ["Al", 0.7718, 0.5583, 0.2484], ["Al", 0.3413, 0.0317, 0.7214], ["O", 0.8098, 0.1939, 0.6709], ["O", 0.2077, 0.5928, 0.8596], ["Al", 0.139, 0.5249, 0.1271], ["O", 0.5668, 0.4441, 0.0291], ["Si", 0.4876, 0.2002, 0.858], ["O", 0.491, 0.6577, 0.1066], ["O", 0.9291, 0.3517, 0.5566], ["O", 0.8973, 0.6071, 0.5307], ["Si", 0.4191, 0.3995, 0.7256], ["O", 0.2873, 0.4276, 0.7285], ["Si", 0.5547, 0.4134, 0.1579], ["O", 0.6585, 0.5429, 0.5243], ["Al", 0.5423, 0.4973, 0.8913], ["O", 0.9613, 0.9337, 0.8183], ["Al", 0.9566, 0.1907, 0.3689], ["Al", 0.9432, 0.8646, 0.9654], ["O", 0.9452, 0.1372, 0.2312], ["O", 0.4634, 0.3386, 0.6133], ["O", 0.3913, 0.1381, 0.1688], ["O", 0.031, 0.3117, 0.3092], ["Al", 0.0534, 0.7912, 0.2105], ["Al", 0.8922, 0.7198, 0.4262], ["O", 0.7453, 0.7222, 0.6907], ["O", 0.1068, 0.8767, 0.9479], ["O", 0.8633, 0.7384, 0.9207], ["O", 0.2769, 0.5734, 0.073], ["O", 0.8164, 0.4626, 0.3499], ["O", 0.5092, 0.5103, 0.7155], ["Al", 0.5775, 0.7487, 0.0374], ["Si", 0.2239, 0.857, 0.0309], ["O", 0.6605, 0.8255, 0.1312], ["O", 0.7001, 0.3211, 0.5179], ["O", 0.5898, 0.1277, 0.5746], ["Si", 0.3664, 0.6648, 0.4375], ["O", 0.6212, 0.7772, 0.9056], ["O", 0.5712, 0.2775, 0.184], ["Al", 0.4019, 0.3434, 0.3501], ["Al", 0.0493, 0.2511, 0.1729], ["Al", 0.3898, 0.5835, 0.1821], ["O", 0.4672, 0.964, 0.7199], ["O", 0.5076, 0.179, 0.99], ["O", 0.933, 0.8075, 0.1178], ["O", 0.8021, 0.9272, 0.2439], ["O", 0.0232, 0.7189, 0.3422], ["O", 0.0793, 0.5151, 0.6898], ["O", 0.6356, 0.4867, 0.2445], ["Al", 0.7568, 0.8532, 0.606], ["Al", 0.9024, 0.6181, 0.0167], ["O", 0.3743, 0.6473, 0.3052], ["Al", 0.1394, 0.3009, 0.9807], ["Si", 0.5225, 0.1612, 0.1238], ["O", 0.2605, 0.3417, 0.3766], ["O", 0.7547, 0.9711, 0.6977], ["O", 0.6862, 0.5619, 0.8622], ["Si", 0.8225, 0.2617, 0.551], ["O", 0.4759, 0.3452, 0.843], ["O", 0.3067, 0.7727, 0.964], ["O", 0.2724, 0.0295, 0.3576], ["O", 0.2076, 0.9635, 0.7572], ["O", 0.8268, 0.4975, 0.7107], ["O", 0.2581, 0.2173, 0.0029], ["O", 0.1645, 0.139, 0.1843], ["O", 0.0479, 0.9383, 0.2536], ["Al", 0.6842, 0.4355, 0.4133], ["Al", 0.7417, 0.2148, 0.8008], ["Al", 0.5966, 0.0125, 0.6635], ["Si", 0.3095, 0.6326, 0.9455], ["O", 0.7354, 0.3468, 0.8554], ["O", 0.1849, 0.7963, 0.1459], ["O", 0.7936, 0.6956, 0.3131], ["O", 0.086, 0.5006, 0.4634], ["O", 0.6029, 0.1559, 0.7991], ["O", 0.8555, 0.8323, 0.5052], ["O", 0.2366, 0.7029, 0.4593], ["Al", 0.1199, 0.0862, 0.5633], ["Al", 0.8827, 0.0535, 0.7284], ["O", 0.273, 0.9876, 0.0504], ["O", 0.4274, 0.1977, 0.4225], ["Al", 0.7719, 0.5949, 0.6145], ["Si", 0.2738, 0.1201, 0.0956], ["Al", 0.1395, 0.0468, 0.3045], ["Si", 0.7934, 0.471, 0.8404], ["Si", 0.1705, 0.4814, 0.7829], ["Si", 0.0991, 0.9762, 0.8352], ["O", 0.5771, 0.9, 0.3395], ["O", 0.0883, 0.0996, 0.8875]]}, "run_times": ["r²SCAN and HSE06 on the channel's crystal in our DFT code (8 atoms): 322 s on 16 vCPUs (Intel Xeon).", "melt and quench of the insulator on the channel with PET-MAD, 10 runs (267 atoms): 872 to 1,167 s each on 16 vCPUs (AMD EPYC, Intel Xeon).", "r²SCAN relaxation of the stack in our DFT code, 10 runs (267 atoms): 198 to 991 s each on 16 vCPUs (AMD EPYC, Intel Xeon).", "melt, quench and vibrations of the glass with PET-MAD, on its energy's gradient, 6 runs (122 atoms): 3,114 to 6,176 s each on 4 vCPUs (AMD EPYC, Intel Xeon).", "r²SCAN relaxation of the glass in our DFT code, 6 runs (122 atoms): 150 to 490 s each on 16 vCPUs (AMD EPYC, Intel Xeon).", "levels of the glass in our DFT code, once with HSE06 and twice with dielectric-dependent PBE0, 6 runs (122 atoms): 171 to 415 s each on 16 vCPUs (AMD EPYC, Intel Xeon)."]}